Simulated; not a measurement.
{"formula": "AlAsO4", "space_group": "P3_121", "property": "point defect", "of": {"defect": "Si on Al's site"}, "method": {"name": "r²SCAN supercell at one k-point, searched from several starting structures in PBEsol, relaxed in VASP, given its energies by single points in our DFT code, corrected for its size, and set against HSE06's band edges", "program": "VASP 6.6.1 for the supercells' structures, with our DFT code for their energies, our DFT code for the band edges and the permittivity, and pydefect 0.10.1 for the correction", "known_error": "Twenty donors' levels were 0.15 eV from measured ones on average, but the seven deeper than 0.1 eV were 0.4 off and the worst 1.4; formation energies were 0.5 eV off for Schottky and Frenkel pairs, nearly all in halides, and a like calculation of neutral oxygen vacancies was 0.8 eV off. All those tests but the oxygen vacancies' had VASP's energies for the supercells, and not our DFT code's. The cells weren't relaxed again in our DFT code, which would usually change the energies only slightly."}, "notes": ["Charges from +1 to −1 were calculated, in a supercell of 72 atoms whose images lie 10.1 Å apart. There, at one k-point, VASP relaxed eleven defect structures with PBEsol, and then, with r²SCAN, the best at each charge that the defect held. A relaxation stops, often at its first step in the second functional, once it is predicted to gain under 4 meV more in the first or 8 meV in the second, and that gain is counted. One that runs out of steps may have up to 50 meV left. The size correction (after Kumagai and Oba) uses a static permittivity of 4.9 to 5.0 by axis.", "The remaining notes are on the crystal's structure and ground state.", "The gap in r²SCAN is typically 20 to 30% too narrow, by our tests."], "caution": "Some of these results are doubtful; see the notes after them.", "values": {"host_band_gap_eV": 6.28, "stable_charges": null, "transition_levels": [{"charges": "+1/0", "above_valence_band_eV": null, "below_conduction_band_eV": null}, {"charges": "0/-1", "above_valence_band_eV": null, "below_conduction_band_eV": null}], "formation_energy_with_fermi_level_at_valence_band_top_eV": {"+1": -2.7, "0": null, "-1": 7.48}, "formation_energy_with_fermi_level_in_mid_gap_eV": 0.44, "growth_for_these_energies": {"favours_the_defect": "most", "chemical_potentials_from_elements_at_0_K_eV": {"Si": -6.86, "Al": -7.13}, "in_equilibrium_with": ["solid AsO₂ from the Materials Project", "solid SiO₂ from the Materials Project"]}, "unpaired_electrons": {"+1": 0, "0": 1, "-1": 0}}, "structure": {"cell": {"a": 5.035, "c": 11.265}, "sites": [["Al", "3a", 0.4576, 0, "1/3"], ["As", "3b", 0.4557, 0, "5/6"], ["O", "6c", 0.1087, 0.7019, 0.2809], ["O", "6c", 0.1178, 0.7138, 0.7866]], "relaxed_in": "r²SCAN", "starting_structure": "a measured one from the Crystallography Open Database"}, "ground_state": {"method": "r²SCAN", "program": "our DFT code", "energy_above_hull_meV_per_atom": 0, "magnetic_order": "none"}, "notes_on_the_results": {"notes": ["Aligned by the mean electrostatic potential, HSE06's valence-band top lies 0.87 eV below r²SCAN's, and its conduction-band bottom 0.40 eV above r²SCAN's, whose gap is 5.01 eV with the supercell's settings. Unless it is said below, a deep level stays put while those edges move, so its depth changes by that edge's shift.", "The formation energies and levels are from single points in our DFT code with r²SCAN, at the same k-point, on the structures that VASP relaxed: the perfect cell's and the defect's at charges of +1, 0 and −1, and also as the trapped electron distorts it. The elements' energies are our DFT code's too, as the chemical potentials are. The structures, the spins, the orbitals that decide which states count and the relaxation that follows a capture are VASP's. So are r²SCAN's own gap and band edges above.", "The charges' crossing (+1/−1) lies 5.09 eV above the valence-band top.", "At a charge of +1, it has 4 O at 1.63 Å, where Al had 4 O at 1.75 Å. At a charge of −1, it has 4 O at 1.54 to 1.68 Å, where Al had 4 O at 1.75 Å, and lies 0.4 Å off the site, and one O atom has moved 1.0 Å off its site. At a charge of 0 the defect has the localised electron. 32% of its orbital is on one As, with 61% in all on four O nearby. The As's 4 bonds to O, of 1.67 to 1.73 Å, lengthen by between 0.05 and 0.27 Å. At one O, the angle between its two bonds closes from 140° to 118°.", "The following capture's numbers are only for information, and aren't settled, since the energy of one of its two charges isn't. At a charge of 0 the defect can capture a hole from the valence-band top, which frees 4.24 eV. The atoms then move, by 4.8 amu^½ Å in mass-weighted distance, and give 2.38 eV to phonons, so the emission peaks at 1.86 eV. Of that relaxation, 0.31 eV is the correction for the cell's size, mostly for the ions' polarisation beyond it. The motion and its forces are only those within the cell. By the forces that set off that motion, the phonons' mean energy is 63 meV, and so the Huang–Rhys factor is 38. That makes the band 0.91 eV wide at half its height in the cold, and 0.99 eV at 300 K. The two states' parabolas cross 0.36 eV up, which is the classical barrier to capture without light. Any error in HSE06's gap passes into these energies.", "At a charge of 0 the electron is loosely trapped. In our tests such ones came out up to 1.1 eV deeper than in HSE06, so that charge's energy and levels aren't settled.", "These numbers aren't settled, and are only for information. The charges that came out stable are +1, 0 and −1. With the Fermi level at the valence-band top, the formation energy came out at 1.54 eV at a charge of 0. A localised carrier's energy is from an orbital of the distorted cell without it, and moves with its band edge from r²SCAN to HSE06. Counted from the valence-band top, the runs put the level (+1/0) at 4.24 eV and the level (0/−1) at 5.95 eV.", "O₂ is taken as no richer than at 1000 K and 1 bar, and all else is at 0 K. With the Fermi level less than 2.70 eV above the valence-band top its energy is below zero, so it would form until it had pushed the Fermi level back.", "Only the nearest neighbours are listed, so longer bonds may be left out. HSE06 often makes so wide a gap too narrow, by a few tenths of an eV or, in the widest, by over 2 eV, so levels may lie further from one edge or both than is given, and one just inside the true gap may be missed. The edges' error also passes into the formation energies of charged states, and of those with a shallow or localised carrier."]}, "run_times": {"this_property": ["Our DFT code, r²SCAN single point, 6 runs: from 6 s (18 atoms, 50 k-points) to 3.5 min (72 atoms, 1 k-point, spin-polarised) on 4 vCPUs (Intel Xeon), summing to 6.5 min.", "Our DFT code, HSE06 single point with band energies (18 atoms, 36 k-points, bands at 1 k-point): 31 s on 16 vCPUs (Intel Xeon).", "Our DFT code, r²SCAN single point with band energies, 2 runs (18 atoms, 72 k-points): 9 s (bands at 4 k-points) and 35 s (bands at 14 k-points) on 4 vCPUs (Intel Xeon).", "Our DFT code, r²SCAN DFPT Γ-point phonons, permittivity and Born charges with their ground state (18 atoms, 50 k-points, 72-point k-mesh for the field's response in a reduced basis): 7.9 min on 16 vCPUs (Intel Xeon).", "pydefect, finite-size charge corrections, 18 runs: 2 to 4 s each on 4 vCPUs, summing to 48 s.", "Its runs, timed or not, include those on the perfect crystal, and any on an element, but not those behind its hull of competing phases."]}}